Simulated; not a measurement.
{"formula": "Ba2CuAu", "space_group": "Pmc2_1", "property": "Mössbauer parameters", "of": {"nucleus": "197Au"}, "method": {"name": "r²SCAN", "program": "dft", "known_error": "Those of linear gold(I) were 11 to 38% too small, and those of square-planar gold(III) up to 1.9 mm/s off, most of all where the measured one is near zero."}, "notes": ["Spin–orbit coupling is left out, which can move the gradients at and beside Au. In our tests it moved some heavy elements' by next to nothing, and Bi's in Bi₂Se₃ by over half.", "The line was fitted to shifts from −1.47 to +2.45 mm/s, so one outside that range may be further off."], "structure": {"cell": {"a": 4.703, "b": 6.47, "c": 8.639}, "sites": [["Ba", "2a", 0, 0.1232, 0], ["Ba", "2b", 0.5, 0.3753, 0.3609], ["Cu", "2a", 0, 0.3445, 0.6512], ["Au", "2b", 0.5, 0.1472, 0.7117]], "relaxed_in": "r²SCAN", "starting_structure": "a calculated one from the Open Quantum Materials Database"}, "values": {"sites": {"Au": {"isomer_shift_mm_per_s": null, "quadrupole_splitting_mm_per_s": 2.2, "Vzz_1e21_V_per_m2": 19.2, "asymmetry": 0.72, "Vzz_axis": "at 90° to its shortest bond (to Cu)"}}}, "ground_state": {"method": "r²SCAN", "program": "dft", "energy_above_hull_meV_per_atom": 33, "magnetic_order": "none"}, "notes_on_the_results": {"notes": ["The parameters are for atoms at rest. Velocities are for the γ ray of 77.3 keV. The splitting has the sign of eQVzz, for the ground level's tabulated quadrupole moment Q of +547 mb (Stone, IAEA, INDC(NDS)-0833, 2021).", "At Au the isomer shift comes out as +6.71 mm/s.", "By Löwdin's projections in the DFT code, Au's d orbitals hold 9.71 electrons, and dxy + dx²−y² − (dxz + dyz)/2 − dz² is 0.00, with z along the axis of Vzz. These counts move charge from anions to cations, so they compare only between sites with like neighbours, and to about 0.03 electron. A positive imbalance makes Vzz more positive, but uneven p orbitals, which aren't counted, often outweigh it.", "The isomer shift is against a source in Pt, from the density at the nucleus by a straight line that is fitted to the measured shifts of 12 sites. It misses those by nearly a fifth of their range, so the shift isn't given as a value."]}, "run_times": {"this_property": ["r²SCAN single point with electric field gradients (8 atoms, 1,512 k-points): 4.8 min on 4 vCPUs (Intel Xeon).", "r²SCAN single point with electric field gradients on a coarser k-mesh as a check (8 atoms, 700 k-points): 76 s on 4 vCPUs (Intel Xeon).", "r²SCAN single point (8 atoms, 360 k-points): 62 s on 4 vCPUs (AMD EPYC).", "Together these used 28 vCPU-minutes."]}}